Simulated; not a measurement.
{"formula": "Li6CrH8", "space_group": "Fm-3m", "property": "band gap", "method": {"name": "HSE06, without phonons or spin–orbit coupling", "program": "dft", "known_error": "In our tests HSE06 and r²SCAN disagreed on which magnets are half-metals, as on Co₂MnSi and Co₂FeSi, and we have no test of one spin's gap against measurement."}, "notes": ["The run keeps the crystal's symmetry, so it could miss a gap that needs orbitals or charges to order.", "HSE06 exaggerates a metal's splitting of the spins, and can make a half-metal of one that really has no such gap, or no moments.", "The remaining notes are on the crystal's structure and ground state.", "r²SCAN can give a metal moments that are too large, or that the real one lacks, and can choose the wrong order.", "r²SCAN puts the magnetic metals Cr, Fe and Co too low in energy beside many of their compounds, so this crystal's energy above the hull may be too high."], "values": {"band_gap_eV": 0.0, "gap_of_one_spin_eV": 4.55}, "structure": {"cell": {"a": 8.092}, "sites": [["Li", "24d", 0, 0.25, 0.25], ["Cr", "4a", 0, 0, 0], ["H", "8c", 0.25, 0.25, 0.25], ["H", "24e", 0.2255, 0, 0]], "relaxed_in": "r²SCAN", "starting_structure": "a calculated one, made by putting other elements into a structure from the Materials Project or the Crystallography Open Database and relaxing it with the learned potential PET-OMat"}, "ground_state": {"method": "r²SCAN", "program": "dft", "energy_above_hull_meV_per_atom": 41, "band_gap_eV": 0.0, "magnetic_order": "ferromagnetic"}, "notes_on_the_results": {"notes": ["It is a half-metal in HSE06: the minority spin has a gap of 4.55 eV, with the Fermi level about 3.6 eV above the gap's lower edge.", "HSE06's result is from a start with a U on the d or f orbitals (but none in the result), which ends 35 meV per atom below the usual start, with no atom moved.", "In r²SCAN it is a half-metal too.", "The remaining notes are on the crystal's structure and ground state.", "The ground state's Fermi level lies about 1.2 eV above a gap of about 1.7 eV, with 1 electron between them for every 15 atoms."]}, "run_times": {"this_property": ["HSE06 single point with band energies, 2 runs (15 atoms, 5×5×5 k-mesh, bands at 7 k-points, spin-polarised): 1.9 to 2.0 min each on 16 vCPUs (Intel Xeon).", "PBEsol+U single point, 6 runs (15 atoms, 16 k-points, spin-polarised): 3 to 5 s each on 4 vCPUs (Intel Xeon), summing to 24 s.", "PBEsol+U search for the lowest filling of the orbitals (15 atoms, 16 k-points, spin-polarised, light settings): 21 s on 4 vCPUs (Intel Xeon).", "HSE06 single point (15 atoms, 5×5×5 k-mesh, spin-polarised): 24 s on 16 vCPUs (Intel Xeon).", "Together these used 72 vCPU-minutes."]}}